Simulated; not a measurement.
{"formula": "ScAgSn", "space_group": "P-62m", "property": "optical response and colour of a metal", "method": {"name": "r²SCAN", "program": "dft", "known_error": "In our tests on 21 metals, its reflectance near 633 nm missed the measured one by 4 percentage points in the median, but by 19 to 28 in copper, TiN and AuAl₂, and in an earlier test by 38 in VN."}, "notes": ["The spectrum is that of independent particles, without local fields or spin–orbit coupling. The free electrons' damping isn't calculated, but taken as 0.1 eV. The transitions between bands are smeared by 0.1 eV, and their lifetimes, which would smooth peaks and dips, are left out.", "A reflectance is a flat surface's at normal incidence, and the colour is that of its mirror reflection in daylight. They and ε are means over polarisations. The film is free-standing and has that mean ε, and the sunlight is AM1.5G. The sphere is far smaller than the wavelength, and a value for a range is a mean over photon energy.", "r²SCAN puts the filled d bands of Ag too high, so any transitions from them begin too low, in a true metal by some tenths of an eV.", "The lowest plasmon is taken as the first energy at which ε₁ rises through zero with an ε₂ under 2, or under 5 if that zero is sharp. The strongest peak of energy loss can lie far higher. Over 8 eV ε₁ often grazes zero, so the plasmon can be many eV wide, and another zero could have counted. Its energy hasn't been tested against measurement.", "The remaining notes are on the crystal's structure and ground state.", "A real form can lie above another if it is made at high pressure or temperature. DFT can also misrank two forms, as r²SCAN puts rutile above anatase, and hcp Co above bcc."], "caution": "The crystal's structure or ground state is in some doubt; see the notes after the results.", "values": {"unscreened_plasma_energy_of_free_electrons_eV": 1.58, "least_unscreened_plasma_energy_over_polarisations_eV": 1.31, "polarisation_of_plasmon_and_onset": "along c", "lowest_plasmon_eV": 12.97, "interband_onset_eV": null, "reflectance_percent": {"450 nm": 52, "550 nm": 49, "633 nm": 53, "650 nm": 52}, "permittivity_at_633_nm": {"ε1": 6.0, "ε2": 23}, "interband_ε2": {"0.5 eV": 22, "0.75 eV": 22, "1 eV": 30, "1.25 eV": 27, "1.5 eV": 23, "2 eV": 23, "3 eV": 13, "5 eV": 9.2}, "colour_CIELAB": {"L*": 76, "a*": 2, "b*": -1, "C*": 2}, "sunlight_absorbed_by_an_opaque_piece_percent": 48, "daylight_through_a_10_nm_film_percent": 23, "width_of_hyperbolic_range_eV": 0.0, "absorption_of_a_small_sphere_in_water_um2_per_um3": {"400 to 700 nm": 13, "700 to 1350 nm": 4.2}, "mean_interband_ε2_from_800_to_2500_nm": 25}, "structure": {"cell": {"a": 7.152, "c": 4.328}, "sites": [["Sc", "3f", 0.4316, 0, 0], ["Ag", "3g", 0.7524, 0, 0.5], ["Sn", "1a", 0, 0, 0], ["Sn", "2d", "1/3", "2/3", 0.5]], "relaxed_in": "r²SCAN", "starting_structure": "a calculated one from the Materials Project"}, "ground_state": {"method": "r²SCAN", "program": "dft", "energy_above_hull_meV_per_atom": 8, "magnetic_order": "none"}, "notes_on_the_results": {"notes": ["The free electrons' plasma energy is 1.58 eV (1.3 across c and 2.0 along c). The plasmon is given for light polarised along c, where the crystal conducts best. That polarisation's ε₁ first rises through zero at 0.29 eV, but with an ε₂ of 51 that is too damped to count as a plasmon. The lowest zero that is sharp, or has little loss, is the plasmon at 12.97 eV.", "Up to 8 eV, the mean ε₂ of the transitions between bands has a local peak of 31 at 1.1 eV. For light polarised along c, the ε₂ of the transitions between bands is already over 1 at 0.3 eV, the lowest energy that is looked at, so no onset is given. A clear window, in which it stays under 1 just above the plasmon, is looked for only where the plasmon lies under 5 eV.", "The absorption of a small sphere of it in water has no strong, clear peak between 0.5 and 5 eV, but rises to 57 μm² per μm³ by 5 eV. The sphere's plasmon needs ε₁ near −3.5 and a small ε₂.", "From 2.60 eV to 3.46 eV, ε₁ is negative for one polarisation and positive for another, and that is the widest of several such stretches. But to count as hyperbolic it has to be larger in size than ε₂ in both, and no such range is 0.05 eV wide. Within that stretch it comes nearest at 3.25 eV, where ε is −2.0 + 13i across c and 2.6 + 16i along c.", "The remaining notes are on the crystal's structure and ground state.", "The crystal lies 8 meV per atom above another structure of this formula, one built by analogy with a form of LuAgSn, in space group P6_3mc."]}, "run_times": {"this_property": ["r²SCAN single point with independent-particle optics (9 atoms, 360 k-points, 137 bands, k·p interpolation between the k-points): 2.5 min on 4 vCPUs (Intel Xeon)."]}}